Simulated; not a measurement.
{"step": "CH2NH* → CHNH* + H*", "face": "HfSi(210)", "about": "Part of a network of reactions for the thermal atomic layer deposition of HfSi on itself. The slab was cut from the crystal at rev-vdW-DF2's lattice (a = 6.878, b = 3.778, c = 5.234 Å), and is 6.0 Å thick, with its lowest 42% of atoms held and Si outermost. In rev-vdW-DF2 it had the lowest surface energy of 39 endings of 9 low-index faces that aren't polar, each in its smallest cell, at chemical potentials midway between those of the film's equilibria with its two neighbouring solids. In rev-vdW-DF2's tests of this slab with Cl, CO and an adatom, a finer k-mesh than the energies' moved an energy of adsorption by up to 0.004 eV (0.2%), a wider cell (where the site was the same) by 0.009 eV (0.5%), and more held layers by 0.07 eV (4.1%), where the percentages are of those energies' mean size.", "method": "Plane-wave PAW DFT in our DFT code. rev-vdW-DF2 made the structures and vibrations, from starts that learned potentials proposed, and r²SCAN+rVV10, optB88-vdW and RPBE are single points on those structures. optB88-vdW is close kin to rev-vdW-DF2, so their agreement shows little, and RPBE has no dispersion, so it binds large fragments too weakly. A star marks what is adsorbed. Each fragment is alone in its cell on a clean face, where a film that grows is crowded and rough. Energies are electronic, with no zero-point energy unless they say so. The slab is Hf24Si24, with its lowest 20 atoms held, in a cell of 1.07 nm² by 22.5 Å, with a dipole correction. Its k-mesh is 2×2 shifted for structures and 3×3 for energies, which are extrapolated from a Gaussian smearing of 0.2 eV. Each energy had a search for lower electronic states. rev-vdW-DF2's also tested for a magnet, and the other methods have spin only where it found one. Wavenumbers are with the slab held still, so by the reduced mass the stretch of a bond to one of its atoms is too low, by up to about half where that atom is much the lighter. Reactants and products are each at their lowest found, and apart, from runs that aren't among those timed here. Free molecules and solids were relaxed in rev-vdW-DF2 too, in cells and meshes of their own, and each method has one cutoff for them and the slab. Atoms count as bonded within 1.22 times the sum of their covalent radii plus 0.1 Å, and hollows of different stacking aren't told apart.", "search": "The learned potential PET-MAD began 18 scans and 40 guesses with the bonds half made, and refined the lowest, which it also tried at 24 other places. Another learned potential climbed from 32 copies of the lowest tops. DFT tried 4 of the lowest paths, and a lower one may exist. Moves between sites and conformers are taken to be faster than the step. One calculator jumped between all these structures, which is the likely cause of any warning on its trajectory's energy.", "known_errors": ["Against 15 barriers of small molecules on Ru, Rh, Ir and NiAl, derived from measurements (three are those of functionals that match molecular beams, one of them RPBE), the mean absolute error was 0.41 eV (46% of the mean size) in rev-vdW-DF2, 0.50 (55%) in r²SCAN+rVV10, 0.35 (39%) in optB88-vdW and 0.16 (18%) in RPBE. On average rev-vdW-DF2 put the 7 from the gas 0.56 eV (77%) too low, the 5 splittings on the surface 0.29 eV (31%) too low and the 3 recombinations 0.28 eV (22%) too high. In rev-vdW-DF2, 29 differences between them of over 0.2 eV (0.87 on average) were 58% off, and 86% had the right sign. So rev-vdW-DF2 missed our pass mark (0.2 eV and 25%, with differences under 50% off and 85% right in sign). RPBE met it. Trends between faces are barely tested. No measured case had a halogen, a precursor or a large ligand, or was on Mo or a silicide.", "A random 162 steps were searched again on PET-MAD alone, about three times as hard and from another seed. In rev-vdW-DF2 its top was over 0.1 eV lower (about 14% of a typical barrier) in 24, and that much higher in 11. Only 10 of the lower ones were converged saddles that lead to the products, and those were at most 0.5 eV lower.", "As a test of the program alone, VASP made r²SCAN+rVV10 single points on the same structures for 1099 steps of smaller fragments without spin. Its barriers differed from our DFT code's by a mean 0.004 eV (0.6% of their mean size), and by at most 0.03."], "outcome": "The top is a saddle that was converged on DFT's forces, with a negative curvature along its mode. DFT relaxations from its two sides gave the structures before and after it. Those could stop at 0.05 eV/Å, so either may be a shelf and no true minimum.", "top_above_the_reactants_eV": {"rev-vdW-DF2": 0.67, "r²SCAN+rVV10": 0.73, "optB88-vdW": 0.76, "RPBE": 0.81, "range": "0.14 eV, 19% of their mean size (0.09 eV without RPBE)"}, "top_above_the_free_molecule_eV": {"rev-vdW-DF2": -1.21, "r²SCAN+rVV10": -1.28, "optB88-vdW": -1.11, "RPBE": -0.23, "range": "1.05 eV, 110% of their mean size (0.17 eV without RPBE)", "signs": "agree"}, "reaction_energy_eV": {"rev-vdW-DF2": 0.2, "r²SCAN+rVV10": 0.24, "optB88-vdW": 0.24, "RPBE": 0.32, "range": "0.12 eV, 48% of their mean size (0.04 eV without RPBE)", "signs": "agree"}, "rates": {"about": "By transition-state theory, at kT/h over the highest in free energy of the top and the two sides, with no tunnelling, diffusion or count of equivalent paths. Where two fragments meet, a constant is per site, and is to be multiplied by both coverages. The adsorbate's atoms vibrate harmonically on a rigid slab, with imaginary modes and those under 50 cm⁻¹ raised to that, which understates the entropy of what is loosely bound.", "°C": [200, 300, 400], "forward": {"rev-vdW-DF2_zero_point_change_to_the_top_eV": -0.16, "rev-vdW-DF2_prefactor_over_the_top_at_300_°C_per_s": "7.4e+12", "log10_rate_constant_per_s": {"rev-vdW-DF2": [7.4, 8.4, 9.1], "r²SCAN+rVV10": [6.7, 7.9, 8.7], "optB88-vdW": [6.5, 7.6, 8.5], "RPBE": [5.9, 7.2, 8.1], "range": [1.5, 1.2, 1.0], "range_without_RPBE": [0.9, 0.8, 0.6]}}, "backward": {"rev-vdW-DF2_zero_point_change_to_the_top_eV": -0.03, "rev-vdW-DF2_prefactor_over_the_top_at_300_°C_per_s": "7.8e+12", "log10_rate_constant_per_s": {"rev-vdW-DF2": [8.1, 9.0, 9.6], "r²SCAN+rVV10": [7.9, 8.8, 9.4], "optB88-vdW": [7.6, 8.5, 9.2], "RPBE": [7.9, 8.8, 9.4], "range": [0.5, 0.5, 0.4], "range_without_RPBE": [0.5, 0.5, 0.4]}}, "from_the_gas": {"about": "Of an ideal gas that is trapped at every collision, and then either leaves or takes this step, on 15 sites a nm².", "collisions_per_site_and_s_at_10_Pa": [15000.0, 14000.0, 13000.0], "log10_chance_per_collision": {"rev-vdW-DF2": [0.0, 0.0, 0.0], "r²SCAN+rVV10": [0.0, 0.0, 0.0], "optB88-vdW": [0.0, 0.0, 0.0], "RPBE": [-1.6, -2.1, -2.4], "range": [1.6, 2.1, 2.4], "range_without_RPBE": [0.0, 0.0, 0.0]}}}, "in_rev-vdW-DF2": {"apart": {"CH2NH*": "C to 1 Si; N to 2 Hf", "CHNH*": "C to 1 Hf and 1 Si; N to 2 Hf", "H*": "H to 2 Hf"}, "along_the_path": {"before": {"eV_against_the_top_on_the_structures_mesh": -0.68, "parting_C1–H3_Å": 1.1, "bonded": "C to 1 Si; N to 2 Hf"}, "top": {"eV_against_the_top_on_the_structures_mesh": 0.0, "parting_C1–H3_Å": 1.65, "bonded": "C to 1 Hf and 1 Si; H to 1 Hf; N to 2 Hf"}, "after": {"eV_against_the_top_on_the_structures_mesh": -0.28, "parting_C1–H3_Å": 2.31, "bonded": "C to 1 Hf and 1 Si; H to 2 Hf; N to 2 Hf"}}, "at_the_top": {"bonds_to_the_slab_Å": {"C1–Si(s)": [1.93], "C1–Hf(s)": [2.39], "H3–Hf(s)": [1.94], "N4–Hf(s)": [2.21, 2.38]}, "own_bonds_Å": {"C1–H2": 1.1, "C1–N4": 1.4, "N4–H5": 1.03}, "bader_charge_e": -1.48, "bader_charges_e": {"C1": -0.37, "H2": 0.05, "H3": -0.28, "N4": -1.24, "H5": 0.36}, "work_function_eV": {"clean": 4.4, "with_it": 3.97}, "d_band_centre_of_the_bonded_atoms_when_clean_eV": 1.42, "largest_move_of_a_slab_atom_Å": 0.25, "wavenumbers_cm-1": "955i 253 271 399 413 546 633 723 895 1074 1120 1274 1502 2984 3333", "structure_Å": "C1 0.00 0.00 1.21; H2 0.46 0.08 2.21; H3 1.45 -0.58 0.68; N4 -1.13 -0.81 1.05; H5 -1.23 -1.59 1.72; Hf(s) 0.35 -1.33 -0.74; Si(s) -0.25 1.51 0.04; Hf(s) -2.64 -0.06 -0.37"}}, "notes": ["No barrier was sought between the gas and its adsorbed state."], "run_times": ["a search for a fragment's poses with the learned potential PET-MAD (53 atoms): 119 s on 16 vCPUs (Intel Xeon).", "a search for a step's saddles with the learned potential PET-MAD (53 atoms): 441 s on 16 vCPUs (Intel Xeon).", "rev-vdW-DF2 search for a saddle and its ends in our DFT code, with the learned potential PET-MAD choosing the steps, 2 runs (53 atoms): 596 to 743 s each on 16 vCPUs (Intel Xeon).", "rev-vdW-DF2 relaxation of a slab in our DFT code (48 atoms): 69 s on 16 vCPUs (Intel Xeon).", "rev-vdW-DF2 single point on a slab in our DFT code, with a search for lower electronic states, 3 runs (48 to 53 atoms): 25 to 533 s each on 16 vCPUs (Intel Xeon).", "r²SCAN+rVV10 single point on a slab in our DFT code, with a search for lower electronic states, 2 runs (48 to 53 atoms): 90 to 122 s each on 16 vCPUs (AMD EPYC).", "optB88-vdW single point on a slab in our DFT code, with a search for lower electronic states, 2 runs (48 to 53 atoms): 50 to 77 s each on 16 vCPUs (AMD EPYC, Intel Xeon).", "RPBE single point on a slab in our DFT code, with a search for lower electronic states, 2 runs (48 to 53 atoms): 24 to 90 s each on 16 vCPUs (AMD EPYC, Intel Xeon).", "searches for saddles and their ends with a learned potential, and not DFT (53 atoms): 14 s on one shared H100.", "rev-vdW-DF2 force constants of an adsorbate by finite differences in our DFT code (53 atoms): 278 s on 16 vCPUs (AMD EPYC)."]}